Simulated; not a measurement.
{"material": "amorphous As₃₄Ge₂₆Se₄₀", "family": "selector and phase-change alloys", "design": {"base": "Se", "second": "Ge", "second_percent": 26, "third": "As", "third_percent": 34, "fourth": null, "fourth_percent": 0}, "nominal_atomic_percent": {"As": 34.0, "Ge": 26.0, "Se": 40.0}, "method": "One cell of this glass, which learned potentials quenched from the melt and DFT then relaxed. One cell's values scatter about the glass's. The melts were cooled under a load, which was chosen to bring six trial glasses near their measured densities. So fast a quench leaves more disorder than a real glass has, and the composition may really crystallise or unmix. VASP then calculated the cells in r²SCAN+rVV10 at one k-point, without spin. A cell counts as relaxed if no force is over 0.15 eV/Å. A learned potential proposes how the ions follow a strain or a field, and directions in which it slides are pinned. That can leave one cell's modulus a fifth too high. The moduli are Voigt's averages, an upper bound. Neighbours are counted within 0.4 Å of the sum of their covalent radii but not across four-membered rings, and their means are over the atoms. The mean bond length averages each kind of bond's median. The formation energy is from the elements' crystals and molecules, whose runs had their own cutoff and k-meshes, with no correction. The electrons' responses are plain r²SCAN's. The spectrum is of independent electrons on a finer mesh, with the empty bands raised by HSE06's shift. Tauc's line is fitted where α is 100,000 to 400,000 per cm. The index is at 1550 nm, from that spectrum alone. The index leaves out the defects' absorption, below the Tauc gap or under 0.25 eV in r²SCAN. A nearly gapless cell's index can be a fifth from the others'.", "check_against_measurements": {"summary": "Against measurements on chalcogenide films and glasses, this method's mean error, and its root-mean-square error in a change, were: density 3% low and 4% (32 cases, and 1 with no value); Young's modulus 14% low and 20% (32 cases); index 7% high and 11% (18 cases); dielectric constant κ 4% high and 24% (8 cases, and 2 with no value); Tauc gap 22% low and 29% (27 cases). Over amorphous materials of all sorts, they were 1% high and 2% for 50 bond lengths, and 1% high and 13% for 53 coordination numbers. Between like materials the Tauc gap did no better than predicting no change. There were too few cases to judge dielectric constant κ. No formation energy or thermal conductivity was compared.", "properties": {"density": {"bar": "met", "least_change_taken_as_resolved": "10%"}, "Young's modulus": {"bar": "missed, with an error in a change of 20%, against a bar of 13% and 44% for predicting no change", "least_change_taken_as_resolved": "22%"}, "refractive index": {"bar": "missed, with an error in a change of 11%, against a bar of 3.5% and 22% for predicting no change", "least_change_taken_as_resolved": "13%"}, "mean bond length": {"bar": "missed, with an error in a change of 2.7% among films, against a bar of 2% and 22% for predicting no change", "least_change_taken_as_resolved": "4%"}, "mean coordination number": {"bar": "missed, with an error in a change of 13% (15% among films), against a bar of 10% and 69% for predicting no change", "least_change_taken_as_resolved": "17%"}}, "failed": {"Tauc gap, between like materials": "an error in a change of 29%, against a bar of 9% and 24% for predicting no change"}}, "atoms_in_the_cell": {"As": 34, "Ge": 26, "Se": 40}, "density_g_per_cm3": 4.476, "youngs_modulus_gpa": 22.823, "mean_coordination": 2.88, "mean_bond_length_angstrom": 2.433, "formation_energy_ev_per_atom": -0.07, "bulk_modulus_gpa": 17.888, "shear_modulus_gpa": 8.864, "failures": [], "structure_from_the_learned_potential": {"cubic_cell_side_angstrom": 14.084, "positions_angstrom": {"As": [[10.796, 1.507, 10.395], [13.393, 7.383, 4.075], [7.179, 5.652, 13.24], [8.831, 4.181, 2.803], [10.342, 2.334, 2.169], [7.233, 11.353, 4.57], [7.375, 0.301, 2.137], [13.71, 9.288, 2.488], [9.492, 8.335, 5.463], [12.198, 3.912, 2.637], [1.352, 12.598, 10.875], [0.564, 12.026, 0.228], [1.963, 0.833, 11.509], [3.662, 0.579, 9.736], [10.38, 11.989, 6.117], [4.234, 10.847, 7.457], [13.359, 12.617, 12.228], [3.883, 11.538, 2.032], [4.989, 2.641, 10.161], [11.178, 8.58, 7.263], [12.794, 10.268, 11.737], [5.839, 6.039, 2.696], [11.649, 9.474, 1.148], [8.918, 13.119, 4.452], [5.482, 4.74, 4.817], [2.468, 11.412, 12.812], [11.506, 6.229, 7.984], [3.325, 4.107, 11.191], [1.268, 0.238, 0.803], [4.879, 3.296, 7.769], [10.649, 4.625, 4.419], [5.764, 2.119, 2.132], [10.253, 11.076, 2.508], [13.357, 8.918, 6.047]], "Ge": [[3.374, 3.606, 4.052], [11.02, 0.126, 7.023], [2.416, 2.865, 7.459], [4.346, 7.215, 12.766], [9.097, 6.174, 8.438], [13.332, 13.874, 4.035], [4.6, 6.067, 10.3], [10.976, 7.016, 4.022], [7.07, 2.963, 4.059], [4.549, 8.669, 5.088], [10.066, 2.634, 13.812], [7.282, 0.223, 13.802], [5.268, 13.497, 11.129], [0.496, 1.966, 9.814], [6.15, 12.254, 2.503], [0.945, 9.502, 12.471], [2.662, 13.493, 2.656], [7.683, 11.848, 10.233], [14.01, 8.093, 9.467], [0.653, 8.222, 0.517], [11.806, 5.561, 0.828], [3.447, 6.445, 2.558], [8.657, 12.24, 13.66], [7.049, 5.727, 10.749], [7.758, 0.972, 5.604], [6.286, 12.01, 6.753]], "Se": [[5.331, 8.701, 7.331], [10.611, 4.81, 13.006], [13.813, 6.171, 13.784], [7.429, 10.765, 1.012], [5.486, 11.126, 10.82], [4.968, 14.059, 13.411], [11.847, 13.706, 9.237], [7.462, 0.098, 10.447], [8.263, 11.234, 8.012], [5.833, 0.254, 6.828], [12.505, 3.126, 10.037], [10.673, 12.711, 0.796], [8.185, 7.702, 10.005], [3.052, 8.147, 0.957], [4.085, 1.238, 3.701], [2.742, 7.182, 4.7], [8.27, 4.152, 9.389], [4.511, 5.652, 7.916], [12.225, 6.724, 10.215], [1.514, 4.158, 9.331], [10.351, 7.446, 1.655], [9.317, 1.769, 7.251], [12.091, 11.743, 4.228], [13.363, 10.374, 9.398], [0.98, 0.958, 7.714], [1.408, 13.221, 4.688], [7.787, 2.471, 13.15], [4.895, 4.857, 13.493], [6.595, 7.985, 13.328], [12.269, 1.381, 5.385], [6.309, 8.229, 3.524], [9.342, 11.029, 11.719], [2.339, 4.419, 2.063], [13.347, 0.843, 1.914], [0.67, 7.424, 7.333], [11.302, 0.913, 12.713], [8.182, 6.435, 6.223], [1.504, 3.743, 5.45], [1.799, 7.913, 10.903], [3.668, 10.869, 5.038]]}}, "structure_relaxed_by_dft": {"cubic_cell_side_angstrom": 14.124, "positions_angstrom": {"As": [[10.8, 1.585, 10.541], [13.447, 7.309, 4.048], [7.217, 5.597, 13.075], [8.889, 4.21, 2.815], [10.362, 2.324, 2.179], [7.392, 11.393, 4.515], [7.459, 0.261, 2.064], [13.885, 9.239, 2.56], [9.55, 8.374, 5.399], [12.283, 3.845, 2.64], [1.26, 12.654, 10.956], [0.584, 12.069, 0.314], [1.959, 0.854, 11.61], [3.587, 0.578, 9.759], [10.505, 12.174, 6.257], [4.269, 10.899, 7.429], [13.353, 12.632, 12.381], [3.869, 11.786, 1.973], [4.954, 2.635, 10.144], [11.248, 8.537, 7.212], [12.764, 10.262, 11.838], [5.926, 6.053, 2.617], [11.883, 9.7, 1.175], [9.1, 13.154, 4.422], [5.559, 4.781, 4.777], [2.431, 11.47, 12.879], [11.568, 6.197, 7.978], [3.429, 4.268, 11.178], [1.101, 0.298, 0.943], [4.784, 3.165, 7.734], [10.721, 4.689, 4.401], [5.891, 2.137, 2.091], [10.374, 10.901, 2.498], [13.464, 8.8, 6.029]], "Ge": [[3.428, 3.647, 4.035], [11.0, 0.276, 7.152], [2.319, 2.833, 7.457], [4.401, 7.299, 12.789], [9.14, 6.182, 8.432], [13.475, 13.975, 4.418], [4.466, 6.285, 10.07], [11.013, 7.071, 3.879], [7.149, 2.967, 4.063], [4.597, 8.734, 5.02], [10.047, 2.611, 13.871], [7.267, 0.159, 13.754], [5.193, 13.553, 11.158], [0.492, 2.023, 9.941], [6.17, 12.314, 2.489], [0.895, 9.52, 12.566], [2.645, 13.677, 2.74], [7.556, 11.792, 10.217], [14.058, 8.121, 9.506], [0.706, 8.185, 0.542], [11.93, 5.497, 0.809], [3.535, 6.484, 2.512], [8.523, 12.148, 13.65], [6.893, 5.822, 10.61], [7.863, 0.968, 5.579], [6.365, 11.978, 6.698]], "Se": [[5.25, 8.701, 7.305], [10.709, 4.734, 13.037], [13.963, 6.118, 13.804], [7.069, 10.784, 0.83], [5.354, 11.166, 10.883], [4.916, 0.187, 13.382], [11.777, 13.814, 9.38], [7.372, 0.029, 10.374], [8.205, 11.128, 8.064], [5.916, 0.178, 6.731], [12.575, 3.168, 10.251], [10.531, 12.538, 0.786], [8.285, 7.721, 10.01], [3.142, 8.193, 0.908], [4.196, 1.318, 3.678], [2.79, 7.222, 4.638], [8.168, 4.205, 9.299], [4.367, 5.498, 7.77], [12.202, 6.806, 10.224], [1.5, 4.17, 9.323], [10.585, 7.433, 1.475], [9.237, 1.838, 7.369], [12.67, 11.903, 5.247], [13.363, 10.405, 9.481], [0.825, 0.975, 7.837], [1.634, 13.631, 4.917], [7.77, 2.462, 13.208], [4.908, 4.832, 13.392], [6.686, 7.916, 13.449], [12.266, 1.541, 5.537], [6.37, 8.256, 3.449], [9.243, 11.021, 11.689], [2.426, 4.448, 2.017], [13.161, 0.468, 2.129], [0.696, 7.324, 7.404], [11.242, 0.839, 12.819], [8.263, 6.477, 6.186], [1.514, 3.713, 5.391], [1.789, 7.957, 10.984], [3.703, 10.936, 4.986]]}}, "run_times": ["melt and quench on a learned NEP in LAMMPS, and an anneal on PET-MAD-S 1.6, 6 runs (100 atoms): 877 to 1,226 s each on 4 vCPUs (AMD EPYC, Intel Xeon).", "r²SCAN+rVV10 relaxation in VASP, 6 runs (100 atoms): 524 to 2,049 s each on 16 vCPUs (AMD EPYC, Intel Xeon).", "r²SCAN response to a field in VASP, 3 runs (100 atoms): 1,095 to 2,165 s each on 16 vCPUs (AMD EPYC, Intel Xeon).", "r²SCAN+rVV10 force constants in VASP, 3 runs (100 atoms): 370 to 530 s each on 16 vCPUs (AMD EPYC, Intel Xeon).", "r²SCAN+rVV10 elastic constants in VASP, 6 runs (100 atoms): 764 to 1,286 s each on 16 vCPUs (AMD EPYC).", "HSE06 levels in VASP, 4 runs (100 atoms): 162 to 527 s each on 16 vCPUs (AMD EPYC).", "r²SCAN optical spectrum in VASP, 4 runs (100 atoms): 494 to 1,109 s each on 16 vCPUs (AMD EPYC, Intel Xeon).", "r²SCAN response to a field in VASP, with no result: 10,041 s on 16 vCPUs (AMD EPYC)."]}